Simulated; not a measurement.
{"formula": "La4As2S9", "space_group": "Pbcn", "property": "spin–orbit splittings at the band edges", "method": {"name": "r²SCAN with spin–orbit coupling", "program": "dft", "known_error": "In our tests on 11 semiconductors with no atom heavier than tellurium, r²SCAN's split-off energies were typically 5% under the measured ones (in Carrier and Wei, arXiv:cond-mat/0403409), while its gaps are usually too narrow, and its spin splittings have had only one test against measurement (Sakano et al., arXiv:1205.3005)."}, "notes": ["The bands, and so the gap, were made self-consistent with spin–orbit coupling, with no atom moved.", "The crystal has an inversion, which with time reversal keeps every level twofold, so no band's spins are split.", "The remaining notes are on the crystal's structure and ground state.", "The gap in r²SCAN+rVV10 is typically 20 to 30% too narrow, by our tests."], "values": {"r²SCAN_gap_without_the_coupling_eV": 2.29, "r²SCAN_gap_with_the_coupling_eV": 2.29, "valence_top_at": "Γ", "conduction_bottom_at": "Γ", "valence_spin_splitting_meV": 0, "valence_spin_splitting_coefficient_α_eV_Å": 0, "conduction_spin_splitting_meV": 0, "conduction_spin_splitting_coefficient_α_eV_Å": 0}, "structure": {"cell": {"a": 29.626, "b": 7.102, "c": 7.155}, "sites": [["La", "8d", 0.0565, 0.2048, 0.0435], ["La", "8d", 0.2066, 0.2941, 0.3156], ["As", "8d", 0.0956, 0.3048, 0.5694], ["S", "4c", 0, 0.9382, 0.25], ["S", "8d", 0.0405, 0.4158, 0.3852], ["S", "8d", 0.1196, 0.0758, 0.369], ["S", "8d", 0.1429, 0.4492, 0.0185], ["S", "8d", 0.2361, 0.0006, 0.0672]], "relaxed_in": "r²SCAN+rVV10", "starting_structure": "a guess, made by putting other elements into another crystal's structure, and relaxing or resizing it with learned potentials"}, "ground_state": {"method": "r²SCAN+rVV10", "program": "dft", "energy_above_hull_meV_per_atom": 0, "magnetic_order": "none"}, "notes_on_the_results": {"notes": ["Without the coupling, neither edge is a threefold level that lies clear of the other bands, so no split-off energy is given."]}, "run_times": {"this_property": ["r²SCAN single point, 2 runs (60 atoms): 20 s (12 k-points) and 22 s (30 k-points) on 16 vCPUs.", "r²SCAN single point with band energies, 2 runs (60 atoms, 12 k-points): 47 s (bands at 10 k-points) and 1.7 min (bands at 25 k-points) on 16 vCPUs (Intel Xeon).", "r²SCAN+SOC single point with band energies (60 atoms, 12 k-points, with a search for the band edges over many further k-points): 4.1 min on 16 vCPUs (Intel Xeon).", "Together these used 1.9 vCPU-hours."]}}